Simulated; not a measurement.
{"formula": "Na4P2S6", "space_group": "C2/m", "property": "electronic permittivity and Born charges", "method": {"name": "HSE06 perturbation theory, with the ions held, on the structure from r²SCAN", "program": "dft", "known_error": "In our tests of HSE06 on 19 crystals without moments, the electronic permittivity was typically 2% from the measured one, and at worst 35% too low."}, "notes": ["The indices and the reflectance, at normal incidence, hold well below the gap and above the vibrations, and the polarisability is by Clausius and Mossotti's relation. A single permittivity is a mean over directions, and the single index and the reflectance follow from the mean electronic permittivity. The principal indices are listed lowest first, and the birefringence is their spread.", "Tensors have x along a and y in the plane of a and b, and a Born tensor is that of the atom at its site's listed position, with a row for each direction of the field. An element's sites are numbered in the structure's order.", "The structure's stability wasn't tested in HSE06.", "The remaining notes are on the crystal's structure and ground state.", "The gap in r²SCAN is typically 20 to 30% too narrow, by our tests."], "caution": "The crystal's structure or ground state is in some doubt; see the notes after the results.", "structure": {"cell": {"a": 6.747, "b": 11.214, "c": 7.53, "beta": 107.03}, "sites": [["Na", "4g", 0, 0.1627, 0], ["Na", "4h", 0, 0.3159, 0.5], ["P", "4i", 0.4457, 0, 0.8421], ["S", "4i", 0.2947, 0, 0.2426], ["S", "8j", 0.2232, 0.3488, 0.2314]], "relaxed_in": "r²SCAN", "starting_structure": "a calculated one from the Materials Project"}, "values": {"electronic_permittivity": 3.64, "refractive_index": 1.91, "principal_refractive_indices": [1.851, 1.901, 1.969], "birefringence": 0.117, "reflectance_below_the_gap": 0.097, "electronic_polarisability_Å3_per_formula_unit": 30.4, "electronic_permittivity_tensor": [[3.61, 0, -0.03], [0, 3.88, 0], [-0.03, 0, 3.43]], "born_charges_e": [{"site": "Na1", "mean": 1.1, "tensor": [[1.31, 0, 0], [0, 1.24, 0], [0, 0, 0.74]]}, {"site": "Na2", "mean": 1.25, "tensor": [[0.89, 0, 0.01], [0, 1.28, 0], [0, 0, 1.58]]}, {"site": "P", "mean": 2.05, "tensor": [[2.25, 0, -0.09], [0, 2.63, 0], [-0.03, 0, 1.26]]}, {"site": "S1", "mean": -1.39, "tensor": [[-1.86, 0, 0.33], [0, -1.12, 0], [0.38, 0, -1.2]]}, {"site": "S2", "mean": -1.5, "tensor": [[-1.3, 0.56, -0.12], [0.57, -2.02, 0.47], [-0.18, 0.54, -1.19]]}]}, "ground_state": {"method": "r²SCAN", "program": "dft", "energy_above_hull_meV_per_atom": 0, "magnetic_order": "none"}, "notes_on_the_results": {"notes": ["The remaining notes are on the crystal's structure and ground state.", "Learned potentials relaxed some other structures of this formula and put them higher, and DFT didn't calculate them, so one may still be lower."]}, "run_times": {"this_property": ["HSE06 single point (12 atoms, 12 k-points): 7 s on 16 vCPUs (AMD EPYC).", "HSE06 DFPT permittivity and Born charges with their ground state (12 atoms, 12 k-points, further k-points of its own for the field's response): 60 s on 16 vCPUs (AMD EPYC).", "Together these used 18 vCPU-minutes."]}}